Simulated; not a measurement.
{"formula": "NaCa2InCl8", "space_group": "P2/m", "property": "relaxed structure and formation energy", "method": {"name": "r²SCAN+rVV10", "program": "dft"}, "notes": ["The hull is built from a list of measured and predicted phases of these elements, in the same method. Most of those were relaxed by a learned potential and then loosely by DFT, which in a few left the potential's cell as it was.", "A label such as Cl1 counts that element's sites, in the structure's order.", "The formation energy is relative to bcc Na, fcc Ca, fcc In and Cl₂ molecules.", "Our list of phases has no other structure of this formula, so none was compared.", "The gap of a halide in r²SCAN+rVV10 is typically 25 to 35% too narrow, by our tests."], "values": {"formation_energy_eV_per_atom": -2.224, "energy_above_hull_meV_per_atom": 26, "cohesive_energy_eV_per_atom": 3.78, "band_gap_eV": 3.9, "gap_is_direct": false, "least_direct_gap_eV": 4.0, "density_g_per_cm3": 2.66, "volume_Å3_per_atom": 26.07, "magnetic_order": "none", "dimensions_of_bonding": 3, "is_polar": false, "nearest_neighbours_Å": {"In–Cl": 2.51, "Ca–Cl": 2.66, "Na–Cl": 2.68}, "neighbours": {"Na": "6 Cl (2 at 2.68 and 4 at 2.81 Å) [NaCl₆ octahedron, angles 75 to 105°]", "Ca": "6 Cl (2 at 2.66, 2 at 2.75 and 2 at 2.77 Å) [CaCl₆ octahedron, angles 82 to 97°]", "In": "6 Cl (4 at 2.51 and 2 at 2.59 Å) [InCl₆ octahedron, angles 86 to 94°]", "Cl1": "2 Ca at 2.66 Å and 1 Na at 2.68 Å", "Cl2": "1 In at 2.59 Å and 2 Ca at 2.77 Å", "Cl3": "1 In at 2.51 Å, 1 Ca at 2.75 Å and 1 Na at 2.81 Å"}, "lowest_mixture_of_other_formulas": [{"formula": "CaCl2", "space_group": "Pbca", "share_of_atoms": 0.5, "formation_energy_eV_per_atom": -2.808, "structure_is_by_analogy": true}, {"formula": "Na3InCl6", "space_group": "P-31c", "share_of_atoms": 0.278, "formation_energy_eV_per_atom": -1.877, "structure_is_from": "the Materials Project"}, {"formula": "InCl3", "space_group": "C2/m", "share_of_atoms": 0.222, "formation_energy_eV_per_atom": -1.461, "structure_is_by_analogy": true}], "energy_above_that_mixture_meV_per_atom": 26}, "structure": {"cell": {"a": 6.046, "b": 8.134, "c": 6.36, "beta": 90.18}, "sites": [["Na", "1a", 0, 0, 0], ["Ca", "2l", 0.5, 0.2464, 0.5], ["In", "1b", 0, 0.5, 0], ["Cl", "2m", 0.2644, 0, 0.3384], ["Cl", "2n", 0.2477, 0.5, 0.3335], ["Cl", "4o", 0.2325, 0.2745, 0.8479]], "relaxed_in": "r²SCAN+rVV10", "before_relaxation": {"source": "a calculated one from the Alexandria database", "space_group": "P2/m", "cell": {"a": 6.263, "b": 8.297, "c": 6.441, "beta": 90.09}, "sites": [["Na", "1a", 0, 0, 0], ["Ca", "2l", 0.5, 0.2468, 0.5], ["In", "1b", 0, 0.5, 0], ["Cl", "2m", 0.2861, 0, 0.3254], ["Cl", "2n", 0.267, 0.5, 0.318], ["Cl", "4o", 0.2143, 0.276, 0.8323]]}}, "notes_on_the_results": {"notes": ["DFT reaches this structure both by itself and after a learned potential has taken the relaxation's first steps. No distortion of lower symmetry was looked for, except any that an order of spins or orbitals brings, so the crystal may be unstable against one.", "Through its 6 Cl, Na shares edges with 2 In, and corners with 8 Ca. Through its 6 Cl, Ca shares edges with 2 Ca, and corners with 4 Na and 4 In. Through its 6 Cl, In shares edges with 2 Na, and corners with 8 Ca.", "The CaCl₂ in the mixture lies 10 meV per atom below a measured form, which is in space group Pnnm (COD 1011280).", "No moments survive from a start with parallel spins.", "The band gap is indirect, from the zone-boundary point k = (0.5, 0.5, 0) to the zone-boundary point k = (0.5, 0, −0.5). The least direct gap lies at the zone-boundary point k = (0.5, 0, −0.5). Here k is in the reciprocal axes of the conventional cell."], "on_the_method": {"known_error": "On compounds with a large volume per atom in our tests, it missed measured formation enthalpies by 0.06 eV per atom and volumes by 1.7% on average. Its competing phases and elements may have used any of our builds. Put on one zero, their energies agreed within 0.13 meV per atom in nine of ten, but about one magnetic run in fifty ended in another state."}}, "run_times": {"relaxation_and_ground_state": ["The learned potential PET-MAD, first guess at the structure, which DFT may not use (12 atoms): 20 s on 4 vCPUs (Intel Xeon).", "r²SCAN+rVV10 single point, 2 runs (12 atoms, 36 k-points, spin-polarised): 22 to 25 s each on 4 vCPUs (Intel Xeon).", "r²SCAN+rVV10 single point (12 atoms, 120 k-points): 11 s on 16 vCPUs (Intel Xeon).", "r²SCAN+rVV10 relaxation, 2 runs (12 atoms, 5 steps): 11 s (36 k-points) and 12 s (24 k-points) on 16 vCPUs (Intel Xeon).", "r²SCAN+rVV10 single point with band energies, 2 runs (12 atoms, 36 k-points): 12 s (bands at 36 k-points) and 19 s (bands at 99 k-points) on 16 vCPUs (Intel Xeon).", "r²SCAN+rVV10 single point with band energies (12 atoms, 36 k-points, bands at 10 k-points): 11 s on 4 vCPUs (Intel Xeon).", "Together these used 23 vCPU-minutes."]}}